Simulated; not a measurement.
{"formula": "Cu3Mo4O12", "space_group": "R-3", "property": "Bader charges", "method": {"name": "r²SCAN+U (U = 2.7 eV on Mo), with Bader's analysis of the density", "program": "our DFT code", "known_error": "In our tests on over 100 crystals, our DFT code's and VASP's mean charges of an element differed by 0.01 e in the median, and by about 0.3 e at most, in perchlorates, where our DFT code's match a calculation with all the electrons."}, "notes": ["Sites are numbered by element in the order of the structure's list, and are given only where an element's atoms differ by 0.05 e or more.", "A Bader charge is not an oxidation state: in a salt it's usually smaller, and in an alloy it also counts how the atoms share the space.", "Our own script averages the atoms' charges, and gives any maximum of the density on a bond between two like atoms of a non-metal or metalloid to those atoms.", "The remaining notes are on the crystal's structure and ground state.", "r²SCAN binds monovalent Cu in oxides too weakly against divalent Cu and the metal, by about 0.1 eV for each Cu atom in our test against measurement. So it makes Cu₂O unstable against CuO and Cu, though the real one is stable.", "The gap in r²SCAN+U may be too narrow, but a U on Mo or W can also open a gap in a crystal that is really a metal.", "r²SCAN+U can choose the wrong magnetic order, or give one to a crystal that really has none.", "With a U, an order of the d orbitals can distort a crystal far more than it really does."], "values": {"mean_charges_e": {"Cu": 1.15, "Mo": 2.55, "O": -1.14}, "charges_of_unlike_sites_e": {"Mo1": 2.82, "Mo2": 2.46}, "mean_basin_volumes_Å3": {"Cu": 9.5, "Mo": 9.9, "O": 11.7}}, "structure": {"cell": {"a": 10.573, "c": 6.485}, "sites": [["Cu", "9d", 0.5, 0, 0.5], ["Mo", "3a", 0, 0, 0], ["Mo", "9e", 0.5, 0, 0], ["O", "18f", 0.014, 0.1579, 0.1672], ["O", "18f", 0.0477, 0.2716, 0.5848]], "relaxed_in": "r²SCAN+U (U = 2.7 eV on Mo)", "starting_structure": "a calculated one from the Materials Project"}, "ground_state": {"method": "r²SCAN+U", "program": "our DFT code", "energy_above_hull_meV_per_atom": 4, "magnetic_order": "ferrimagnetic"}, "notes_on_the_results": {"notes": ["The remaining notes are on the crystal's structure and ground state.", "The crystal's relaxation began in space group Im-3 with 19 atoms in the primitive cell, and didn't keep that symmetry.", "Against the structure on which the magnetic orders were first compared, the lowest one's relaxation shifts atoms by up to 0.06 Å."]}, "run_times": {"this_property": ["Our DFT code, r²SCAN+U single point with Bader charges (19 atoms, 6×6×6 k-mesh, spin-polarised): 44 s on 16 vCPUs (AMD EPYC)."]}}